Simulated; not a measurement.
{"property": "binding energies and charge levels of a defect pair", "host": "quartz-type GeO₂", "formula": "GeO2", "space_group": "P3_121", "defect": "F on a site of O next to F on a site of O", "symbol": "F_O–F_O", "method": "The defects' values and the gaps are calculated by DFT, and not measured. The main ones are the hybrid HSE06's, with PBE0's and r²SCAN's beside them where those were obtained. The program is the DFT code, a plane-wave PAW code, at 420 eV, with one mean-value k-point in each supercell. In every functional the cell is held at r²SCAN's lattice, and the host's sites and the distances between them are r²SCAN's. At each charge r²SCAN relaxed many starts in the small cell (sites, bonds made or broken, spins and random moves), and the best of those in the main cell. HSE06 then relaxed the best few at the charges that might be stable, with further starts where a carrier might settle on one atom. PBE0, whose gap is wider, relaxed HSE06's lowest states again. Charged cells have Kumagai and Oba's correction (Phys. Rev. B 89, 195205), by our own code, with the static permittivity. Band edges are the perfect crystal's in the same functional, a hybrid's from a coarse mesh plus r²SCAN's change to a fine one, and they aren't shifted to the measured gap. As a check of the size, r²SCAN's lowest structures were relaxed again in the large cell. There is no spin–orbit coupling, dispersion term or vibrational energy. Each run's spin is collinear and fixed. Open shells with no net spin were tried only on dangling bonds in a covalent crystal, or where some moments had turned over by themselves. Holes on separate anions were mostly tried only with parallel spins, so their net spin is undecided.", "known_error": "Against 60 measured levels of pairs, most of them in Si and none a deep one in an oxide, this method's HSE06 missed by 0.09 eV on average and by at most 0.42, so close levels or spins may be in the wrong order, and 14 of the 60 came out metastable or at or beyond a band's edge. Against 18 measured binding energies HSE06 missed by 0.21 eV on average and by at most 0.74, nearly always binding too strongly. Other functionals' values weren't checked against measurements. Levels in wide-gap oxides and nitrides are probably less sure, since they move with the share of exact exchange. The large cell moved about 95% of r²SCAN's levels and bindings by 0.09 eV or less, though it tends to move a layered host's further. Searching 61 defects again, with three times the random moves, found a lower state in HSE06 for 5 of them, by 0.2 to 0.5 eV, and at 7 of 183 stable charges.", "definitions": "The two parts are nearest neighbours of their kinds of site, and an interstitial lies beside its partner or on an atom beside it. A binding energy is the separate parts' energy less the pair's, so it's positive where they attract. At a fixed charge the parts share it in the cheapest way that their counted states allow, which may leave a hole (h⁺) or an electron (e⁻) to the crystal. At a given Fermi level each has its own stable charge, and electrons come and go at that level. A neutral defect is the lowest of its neutral state and its charged ones with their carriers given to the crystal, at the band's edge or self-trapped. Each charge has the lowest sites, shape and spin that were found for it, so a level may join states on unlike sites. Levels are thermodynamic. Stable charges, structures and unlabelled values are HSE06's. A level at or just beyond an edge is of a localised state, and may lie inside the real gap, above all where HSE06's is too narrow. Another functional's values are for the same charges, from its own valence band, and may lie outside its own gap. They're left out where no such state was obtained in it, or its lowest isn't counted. A state isn't counted if a carrier has over 30% of its weight spread on the far half of the atoms, so shallow, hydrogen-like levels are missing, and such a donor or acceptor shows as charged across the gap. Nor is one in which the host breaks down at an extreme charge, by joining its anions with more holes than the parts bring or by further atoms leaving their sites, though most that have a milder charge's shape do count, as do most pairs with v_O at +2. Such states weren't searched in full. A state's energy is its cell's less the perfect cell's, with its electrons exchanged at the valence band's top and no reservoir for its atoms. Its nearest atoms are in Å from its middle. An atom's moment is the spin in its share of the cell, which can be a neighbour's dangling bond's. A small v is a vacancy.", "band_gap_eV": {"HSE06": 5.47, "PBE0": 6.21, "r2SCAN": 4.22}, "binding_energies": {"at_fixed_charge": [{"reaction": "F_O(+1) + F_O(+1) → F_O–F_O(+2)", "binding_eV": {"HSE06": -0.36, "PBE0": -0.36, "r2SCAN": -0.36, "r2SCAN_in_the_large_cell": -0.42}}, {"reaction": "F_O(-1) + F_O(+1) → F_O–F_O(0)", "binding_eV": {"HSE06": 1.85, "PBE0": 1.86, "r2SCAN": 1.79, "r2SCAN_in_the_large_cell": 1.82}}, {"reaction": "F_O(-1) + F_O(-1) → F_O–F_O(-2)", "binding_eV": {"HSE06": -0.38, "PBE0": -0.38, "r2SCAN": -0.38, "r2SCAN_in_the_large_cell": -0.35}}], "by_fermi_level_in_HSE06": [{"fermi_level": "the host's own trapped hole's", "reaction": "F_O(+1) + F_O(+1) → F_O–F_O(+2)", "binding_eV": {"HSE06": -0.36}}, {"fermi_level": "mid-gap", "reaction": "F_O(+1) + F_O(+1) → F_O–F_O(+2)", "binding_eV": {"HSE06": -0.36}}, {"fermi_level": "the conduction band's bottom", "reaction": "F_O(-1) + F_O(-1) → F_O–F_O(-2)", "binding_eV": {"HSE06": -0.38}}], "between_neutral_defects_in_HSE06": {"binding_eV": {"HSE06": 2.74}, "with_their_carriers_in_the_crystal": []}, "further_apart_in_r2SCAN": {"charge": 2, "about": "Some pairings beyond nearest neighbours, on the nearest pair's kinds of site, each relaxed once at its spin, with no search. A negative energy means that it's bound more strongly.", "pairings": [{"sites_apart_Å": 3.93, "energy_above_the_nearest_pair_eV": {"r2SCAN": 0.16}}, {"sites_apart_Å": 3.93, "energy_above_the_nearest_pair_eV": {"r2SCAN": 0.18}}]}}, "stable_charges_in_HSE06": [2, 0, -2], "charge_transition_levels": [{"transition": "(+2/0)", "above_valence_band_eV": {"HSE06": 3.14, "PBE0": 3.53, "r2SCAN": 2.22, "r2SCAN_in_the_large_cell": 2.17}, "below_conduction_band_in_HSE06_eV": 2.33}, {"transition": "(0/-2)", "above_valence_band_eV": {"HSE06": 5.36, "PBE0": 5.76, "r2SCAN": 4.38, "r2SCAN_in_the_large_cell": 4.38}, "below_conduction_band_in_HSE06_eV": 0.1}], "levels_of_metastable_charges_between": [{"transition": "(+2/+1)", "above_valence_band_eV": {"HSE06": 3.75, "r2SCAN": 2.76}, "below_conduction_band_in_HSE06_eV": 1.71}, {"transition": "(+1/0)", "above_valence_band_eV": {"HSE06": 2.53, "r2SCAN": 1.68}, "below_conduction_band_in_HSE06_eV": 2.94}, {"transition": "(-1/-2)", "above_valence_band_eV": {"HSE06": 4.96, "r2SCAN": 4.04}, "below_conduction_band_in_HSE06_eV": 0.51}], "parts_alone": {"F_O": {"stable_charges_in_HSE06": [1, -1], "charge_transition_levels": [{"transition": "(+1/-1)", "above_valence_band_eV": {"HSE06": 4.24, "PBE0": 4.64, "r2SCAN": 3.3, "r2SCAN_in_the_large_cell": 3.29}, "below_conduction_band_in_HSE06_eV": 1.22}], "levels_of_metastable_charges_between": [{"transition": "(+1/0)", "above_valence_band_eV": {"HSE06": 4.69, "PBE0": 5.09, "r2SCAN": 3.69, "r2SCAN_in_the_large_cell": 3.67}, "below_conduction_band_in_HSE06_eV": 0.78}, {"transition": "(0/-1)", "above_valence_band_eV": {"HSE06": 3.8, "PBE0": 4.19, "r2SCAN": 2.91, "r2SCAN_in_the_large_cell": 2.91}, "below_conduction_band_in_HSE06_eV": 1.67}]}}, "states": [{"method": "HSE06", "charge": 2, "stable_for_fermi_levels_eV": [0.0, 3.14], "net_spin_μB": 0, "structure": "One F lies on a 2-fold site of O, with 1 Ge at 1.72 Å. One Ge lies between the sites, with 4 O at 1.70 to 1.95 Å. One F lies on a 2-fold site of O, with 2 Ge at 1.87 to 1.91 Å. A 4-fold site of Ge is empty, 1.82 Å from the F, 1.29 Å from the Ge and 4.35 Å from the F.", "energy_eV": {"HSE06": -487.392}, "of_which_Kumagai_Oba_correction_eV": 0.925, "nearest_atoms": ["F -0.67 -0.45 1.15", "Ge 1.10 -1.50 -1.17", "F -0.68 3.08 0.30", "O 2.10 -1.55 0.21", "O -0.06 -2.76 -1.10", "Ge -2.29 -0.72 1.65", "O 0.33 -0.08 -1.75", "Ge -2.44 3.27 -0.31", "Ge 0.38 3.69 1.77", "O 2.48 -1.77 -2.52"], "next_state_found": {"method": "HSE06", "higher_by_eV": {"HSE06": 0.03}, "net_spin_μB": 0, "structure": "One F lies on a 2-fold site of O, with 1 Ge at 1.71 Å. One Ge lies between the sites, with 4 O at 1.70 to 1.95 Å. One F lies on a 2-fold site of O, with 2 Ge at 1.87 to 1.90 Å. A 4-fold site of Ge is empty, 1.79 Å from the F, 1.29 Å from the Ge and 3.62 Å from the F."}}, {"method": "HSE06", "charge": 1, "stable_for_fermi_levels_eV": null, "net_spin_μB": 1, "structure": "One Ge lies between the sites, with 3 O at 1.73 to 2.08 Å and 1 F at 2.18 Å. One F lies on a 2-fold site of O, with 1 Ge at 1.71 Å. One F lies 0.41 Å from a 2-fold site of O, with 2 Ge at 1.79 to 2.18 Å. A 4-fold site of Ge is empty, 1.40 Å from the Ge, 1.82 Å from the F and 1.93 Å from the F. Its largest moments, in μB, are 0.51 on Ge and 0.11 on F.", "energy_eV": {"HSE06": -483.639}, "of_which_Kumagai_Oba_correction_eV": 0.256}, {"method": "HSE06", "charge": 0, "stable_for_fermi_levels_eV": [3.14, 5.36], "net_spin_μB": 0, "structure": "One F lies between the sites, with 1 Ge at 1.76 Å. One F lies on a 2-fold site of O, with 1 Ge at 1.75 Å. A 2-fold site of O is empty, 1.65 Å from the F and 2.91 Å from the F. Those two atoms are 4.17 Å apart. Of the host's other atoms, these have drawn together: Ge–Ge from 3.16 to 2.46 Å.", "energy_eV": {"HSE06": -481.114}, "of_which_Kumagai_Oba_correction_eV": 0, "nearest_atoms": ["F -1.70 -0.43 0.68", "F 1.75 0.81 -1.31", "Ge -0.31 0.15 -0.23", "Ge 1.01 -1.54 0.98", "Ge 2.64 0.22 -2.69", "O -0.45 1.86 0.12"], "next_state_found": {"method": "HSE06", "higher_by_eV": {"HSE06": 0.19}, "net_spin_μB": 0, "structure": "One F lies between the sites, with 1 Ge at 1.75 Å. One F lies 0.70 Å from a 2-fold site of O, with 1 Ge at 1.71 Å. A 2-fold site of O is empty, 1.54 Å from the F and 3.52 Å from the F. Those two atoms are 2.40 Å apart. Of the host's other atoms, these have drawn together: Ge–Ge from 3.16 to 2.42 Å."}}, {"method": "HSE06", "charge": -1, "stable_for_fermi_levels_eV": null, "net_spin_μB": 1, "structure": "One F lies between the sites, with 1 Ge at 1.82 Å. One F lies 0.43 Å from a 2-fold site of O, with 1 Ge at 1.72 Å. A 2-fold site of O is empty, 1.62 Å from the F and 3.33 Å from the F. Those two atoms are 4.40 Å apart. Its largest moments, in μB, are 0.29 on Ge and 0.28 on Ge.", "energy_eV": {"HSE06": -475.344}, "of_which_Kumagai_Oba_correction_eV": 0.27}, {"method": "HSE06", "charge": -2, "stable_for_fermi_levels_eV": [5.36, 5.47], "net_spin_μB": 0, "structure": "One F lies between the sites, with 1 Ge at 1.84 Å. One F lies between the sites, with 1 Ge at 1.88 Å. A 2-fold site of O is empty, 1.51 Å from the F and 2.70 Å from the F. A 2-fold site of O is empty, 3.58 Å from the F and 1.46 Å from the F. The two empty sites are 3.63 Å apart. Those two atoms are 3.01 Å apart. Of the host's other atoms, these have drawn together: Ge–Ge from 3.16 to 2.49 Å and Ge–Ge from 3.16 to 2.49 Å.", "energy_eV": {"HSE06": -470.386}, "of_which_Kumagai_Oba_correction_eV": 1.021, "nearest_atoms": ["F -0.96 1.28 0.73", "F 0.64 -0.63 -0.94", "Ge 0.43 -2.23 -1.91", "Ge 0.57 1.90 -0.08", "Ge 1.58 0.13 1.35", "Ge -1.65 -2.22 -0.54"], "next_state_found": {"method": "HSE06", "higher_by_eV": {"HSE06": 0.07}, "net_spin_μB": 0, "structure": "One F lies between the sites, with 2 Ge at 1.93 to 2.49 Å and 3 O at 2.46 to 2.49 Å. One F lies between the sites, with 2 Ge at 1.90 to 2.42 Å. A 2-fold site of O is empty, 3.96 Å from the F and 1.42 Å from the F. A 2-fold site of O is empty, 1.45 Å from the F and 2.64 Å from the F. The two empty sites are 3.63 Å apart. Those two atoms are 3.41 Å apart. Of the host's other atoms, these have drawn together: Ge–Ge from 3.16 to 2.46 Å and Ge–Ge from 3.16 to 2.48 Å."}}, {"method": "HSE06", "charge": -3, "stable_for_fermi_levels_eV": null, "net_spin_μB": 1, "structure": "One F lies between the sites, with 1 Ge at 1.89 Å and 1 O at 2.43 Å. One F lies between the sites, with 1 Ge at 1.86 Å. A 2-fold site of O is empty, 1.71 Å from the F and 4.16 Å from the F. A 2-fold site of O is empty, 3.18 Å from the F and 1.55 Å from the F. The two empty sites are 2.79 Å apart. Those two atoms are 4.73 Å apart. Its largest moments, in μB, are 0.27 on Ge, 0.18 on Ge and 0.13 on Ge.", "energy_eV": {"HSE06": -463.593}, "of_which_Kumagai_Oba_correction_eV": 2.088}], "search": {"charges_tried": [-4, -3, -2, -1, 0, 1, 2], "r2SCAN_relaxations_in_the_small_cell": 467, "r2SCAN_relaxations_in_the_main_cell": 63, "HSE06_relaxations": 27}, "host_crystal": {"lattice": "relaxed in r²SCAN", "primitive_cell_Å": ["4.9865 0.0000 0.0000", "-2.4932 4.3184 0.0000", "0.0000 0.0000 5.6772"], "atoms_Å": ["Ge 2.2495 0.0000 1.8924", "Ge -1.1247 1.9481 3.7848", "Ge 1.3685 2.3703 0.0000", "O -1.2737 3.0090 2.4028", "O 0.5242 1.7109 4.2952", "O 0.7495 3.9169 0.5104", "O 3.2427 0.4015 3.2744", "O 1.2196 1.3094 1.3820", "O 3.0174 2.6075 5.1668"], "static_permittivity_in_r2SCAN_xx_yy_zz": [5.9, 5.9, 6.0], "supercells": {"small": {"atoms": 72, "nearest_image_Å": 10.3}, "main": {"atoms": 126, "nearest_image_Å": 12.4, "matrix": [[0, 1, -2], [2, -1, 0], [-3, -2, 0]], "k_point": [0.23, 0.353, -0.208]}, "large": {"atoms": 270, "nearest_image_Å": 16}}}, "notes_on_the_results": {"notes_with_values_in_HSE06_unless_they_name_another_method": ["In HSE06 the host traps a hole by itself, 0.03 eV from the band's edge, so a further one that a defect holds no more than 0.05 eV deeper isn't counted."]}, "run_times": ["search of many r²SCAN relaxations, four at a time, in the small cell, 9 runs (72 atoms): 985 to 1,790 s each on 16 vCPUs (AMD EPYC).", "r²SCAN relaxation, in the main cell, 66 runs: 32 to 262 s each on 8 vCPUs (AMD EPYC, Intel Xeon).", "HSE06 band edges, in the primitive cell (9 atoms): 16 s on 32 vCPUs (AMD EPYC).", "r²SCAN band edges, in the primitive cell, 2 runs (9 atoms): 5 to 15 s each on 32 vCPUs (AMD EPYC).", "HSE06 relaxation, in the main cell, 28 runs: 5 to 15 s each on one H100.", "r²SCAN relaxation, in the large cell, 4 runs: 4 to 6 s each on one H100.", "PBE0 relaxation, in the main cell, 4 runs: 5 to 6 s each on one H100.", "PBE0 band edges, in the primitive cell (9 atoms): 15 s on 32 vCPUs (AMD EPYC)."]}